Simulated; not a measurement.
{"formula": "Ca4Pd", "space_group": "Ibam", "property": "electric field gradients and quadrupole couplings", "method": {"name": "r²SCAN", "program": "our DFT code", "known_error": "In our tests on 74 crystals, 83 quadrupole couplings of various elements lay typically 10% from the measured ones, and within 25% four times in five, though small ones can be far off."}, "notes": ["The gradients are for atoms at rest. Vzz is the tensor's principal value of largest size. A coupling is the size of eQVzz/h, for the isotope's tabulated quadrupole moment Q (Stone, IAEA, INDC(NDS)-0833, 2021). A site's number counts its element's sites in the structure's order.", "The gradient at Pd is what is left of large parts that cancel. In our repeats of gradients over 0.3 × 10²¹ V/m² that passed our other checks, our DFT code's and VASP's sizes differed by over a quarter at 3 of 36 sites of Pd and 12 of 55 of Pt."], "caution": "Some of these results are doubtful; see the notes after them.", "structure": {"cell": {"a": 7.302, "b": 14.609, "c": 6.507}, "sites": [["Ca", "8j", 0.15, 0.1664, 0], ["Ca", "8j", 0.1907, 0.4249, 0], ["Pd", "4a", 0, 0, 0.25]], "relaxed_in": "r²SCAN", "starting_structure": "a calculated one from the Alexandria database"}, "values": {"sites": {"Ca1": {"Vzz_1e21_V_per_m2": 1.43, "asymmetry": 0.69, "Vzz_axis": "at 84° to its shortest bond (to Pd)", "isotope": "43Ca", "quadrupole_coupling_size_MHz": 1.41, "highest_NQR_line_MHz": 0.287}, "Ca2": {"Vzz_1e21_V_per_m2": 2.53, "asymmetry": 0.42, "Vzz_axis": "at 87° to its shortest bond (to Pd)", "isotope": "43Ca", "quadrupole_coupling_size_MHz": 2.49, "highest_NQR_line_MHz": 0.524}, "Pd": {"Vzz_1e21_V_per_m2": -6.81, "asymmetry": 0.42, "isotope": "105Pd", "quadrupole_coupling_size_MHz": 109, "highest_NQR_line_MHz": 31.6}}}, "ground_state": {"method": "r²SCAN", "program": "our DFT code", "energy_above_hull_meV_per_atom": 47, "magnetic_order": "none"}, "notes_on_the_results": {"notes": ["At Pd, a coarser mesh of k-points may change the gradient by up to a quarter, or by 0.04 × 10²¹ V/m² where it is small."]}, "run_times": {"this_property": ["Our DFT code, r²SCAN single point with electric field gradients, 2 runs (10 atoms): 10 s (600 k-points) and 12 s (1,176 k-points) on 16 vCPUs (AMD EPYC)."]}}